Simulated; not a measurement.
{"formula": "Sr3La2UN6", "space_group": "C2/m", "property": "band gap", "method": {"name": "HSE06, without phonons or spin–orbit coupling, but for the values that name the coupling", "program": "dft", "known_error": "In our three tests on gaps that end in an empty f level, HSE06 without spin–orbit coupling lay 0 to 1.1 eV above the measured optical gap."}, "notes": ["HSE06's band edges were sought on its k-mesh, at points where the ground state's bands lie at or near their edges, and where its own levels pointed to a narrower gap. So a place that symmetry doesn't fix is usually taken from those bands, and is only rough.", "The change that spin–orbit coupling makes to the gap is from HSE06 made self-consistent with it.", "Coordinates of k are in the reciprocal axes of the conventional cell.", "The remaining notes are on the crystal's structure and ground state.", "In our tests against measurement, r²SCAN bound U₂N₃ too strongly, by 0.12 to 0.15 eV per atom, though it had UN's formation energy right."], "structure": {"cell": {"a": 6.389, "b": 11.073, "c": 6.379, "beta": 109.59}, "sites": [["Sr", "2a", 0, 0, 0], ["Sr", "4g", 0, 0.3379, 0], ["La", "4h", 0, 0.167, 0.5], ["U", "2d", 0, 0.5, 0.5], ["N", "4i", 0.2754, 0, 0.7066], ["N", "8j", 0.216, 0.3537, 0.7096]], "relaxed_in": "r²SCAN", "starting_structure": "a calculated one from the Alexandria database"}, "values": {"band_gap_eV": 2.03, "gap_type": "indirect", "valence_top_at": "near k = (0.1, 0, 0.4)", "conduction_bottom_at": "zone-boundary point k = (0, 1, 0)", "least_direct_gap_eV": 2.14, "least_direct_gap_at": "zone-boundary point k = (0, 1, 0)", "band_gap_with_spin_orbit_eV": 1.95, "gap_type_with_spin_orbit": "indirect, but nearly direct", "least_direct_gap_with_spin_orbit_eV": 1.98}, "ground_state": {"method": "r²SCAN", "program": "dft", "energy_above_hull_meV_per_atom": 0, "band_gap_eV": 1.39, "band_gap_with_spin_orbit_eV": 1.24, "magnetic_order": "none"}, "run_times": {"this_property": ["HSE06 single point with band energies, 2 runs (12 atoms): 61 s (3×3×3 k-mesh, bands at 3 k-points) and 1.9 min (80 k-points, bands at 7 k-points) on 16 vCPUs.", "HSE06+SOC single point with band energies (12 atoms, 3×3×3 k-mesh, bands at 3 k-points): 6.7 min on 16 vCPUs (Intel Xeon).", "Together these used 2.6 vCPU-hours."]}}